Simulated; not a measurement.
{"formula": "Ti3.75Sc1.25Ge3", "space_group": "P6_3/mcm", "property": "random alloy", "of": {"alloy": "(Ti1-xScx)5Ge3", "x": 0.25}, "method": {"name": "r²SCAN on a special quasirandom cell of 64 atoms, at 0 K and without the entropy of mixing", "program": "The DFT code, and icet 4.0 for the arrangement", "known_error": "We have no test on such alloys, and in our tests on eight alloys of two metals, the mixing energy missed the measured or fitted one by 17 meV per atom on average, and by 48 in Cu–Au."}, "notes": ["Neither end member was found to have moments, and the cell was calculated without spin.", "Sc is spread evenly over 2 kinds of site, though real atoms may prefer one.", "The formation energy is relative to hcp Sc (ferromagnetic in r²SCAN, unlike the real metal; the moments lower that metal by about 40 meV per Sc atom), ω-Ti (lower in r²SCAN than its usual form) and diamond Ge."], "values": {"mixing_energy_meV_per_atom": 44.5, "interaction_parameter_eV_per_shared_site": 0.38, "formation_energy_eV_per_atom": -0.748, "density_g_per_cm3": 5.56, "volume_Å3_per_atom": 16.94, "volume_above_vegards_law_percent": -0.3}, "structure": {"cell": {"a": 7.647, "c": 5.353}, "sites": [[{"Ti": 0.75, "Sc": 0.25}, "4d", "1/3", "2/3", 0], [{"Ti": 0.75, "Sc": 0.25}, "6g", 0.249, 0, 0.25], ["Ge", "6g", 0.6114, 0, 0.25]], "relaxed_in": "r²SCAN", "starting_structure": "one between the relaxed Ti5Ge3 and Sc5Ge3, both begun in the structure of Ti5Ge3, which is a measured one from the Crystallography Open Database"}, "ground_state": {"method": "r²SCAN", "program": "dft", "energy_above_hull_meV_per_atom": 44}, "notes_on_the_results": {"notes": ["The mixing energy takes the end members on the cell's own k-points, and would be 44.6 meV per atom with them on their usual meshes. In our tests on small cells of metals, the k-points left errors of up to 4 meV per atom in the mixing energy.", "The structure is the supercell's average, in Ti5Ge3's symmetry, and the atoms lie up to 0.15 Å from its sites. A learned potential took the relaxation's first steps, and DFT finished it."]}, "run_times": {"this_property": ["r²SCAN single point, 10 runs (16 atoms): from 8 s (175 k-points, light settings) to 38 s (175 k-points, spin-polarised, light settings) on 4 vCPUs (AMD EPYC), summing to 3.4 min.", "r²SCAN single point, 3 runs (spin-polarised, light settings): from 9 s (16 atoms, 175 k-points) to 50 s (32 atoms, 100 k-points) on 16 vCPUs (AMD EPYC), summing to 96 s.", "r²SCAN relaxation (16 atoms, 175 k-points, 5 steps): 8 s on 16 vCPUs (AMD EPYC).", "r²SCAN single point with band energies (16 atoms, 216 k-points, bands at 104 k-points): 13 s on 16 vCPUs (AMD EPYC).", "The learned potential PET-MAD, first guess at the structure, which DFT may not use (16 atoms): 12 s on 4 vCPUs (AMD EPYC).", "r²SCAN single point, 7 runs (16 atoms): from 13 s (150 k-points, light settings) to 45 s (150 k-points, spin-polarised, light settings) on 4 vCPUs (AMD EPYC), summing to 3.2 min.", "r²SCAN single point, 9 runs: from 11 s (16 atoms, 441 k-points) to 3.5 min (64 atoms, 112 k-points) on 16 vCPUs (AMD EPYC), summing to 8.2 min.", "r²SCAN relaxation, 2 runs: 10 s (16 atoms, 175 k-points, 5 steps) and 4.3 min (64 atoms, 48 k-points, 4 steps) on 16 vCPUs (AMD EPYC).", "r²SCAN single point with band energies (16 atoms, 175 k-points, bands at 92 k-points): 15 s on 16 vCPUs (AMD EPYC).", "The learned potential PET-MAD, relaxations of the shaken end members, with the choice of their supercell (64 atoms): 23 s on 4 vCPUs (Intel Xeon).", "icet and the learned potential PET-MAD, search for a special quasirandom structure, and its relaxation to start DFT from (64 atoms): 42 s on 4 vCPUs (AMD EPYC).", "Together these used 4.5 vCPU-hours.", "Its runs, timed or not, include those on its pure end members."]}}